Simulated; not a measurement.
{"material": "amorphous Si₅₄B₄₆ oxide", "nominal_atomic_percent": {"B": 16.61, "O": 63.9, "Si": 19.49}, "how_its_cells_were_made": "The learned potential PET-MAD-S 1.6 cooled 6 melts of about 97 atoms (starting temperature 4400 to 4500 K) at 120 K/ps, with its pressure corrected to DFT's, to 45% of their starting temperature, and then to 300 K in a few ps. VASP, in r²SCAN+rVV10 without spin, then relaxed each glass's atoms and volume at 0 K. Springs kept the hot anions from pairing. So fast a quench leaves more disorder than a real glass has, and the composition may really crystallise or unmix.", "cell": "Number 6 of 6. One cell's values scatter about the glass's.", "atoms_in_the_cell": {"B": 16, "O": 62, "Si": 19}, "structure": {"method": "A learned potential's quench, last relaxed in r²SCAN+rVV10 by our DFT code.", "cubic_cell_side_angstrom": 11.176, "positions_angstrom": {"B": [[7.68, 8.58, 2.89], [0.54, 5.98, 2.82], [10.49, 9.57, 8.44], [4.54, 9.65, 6.65], [1.03, 6.97, 4.97], [2.63, 5.46, 1.86], [5.55, 7.47, 6.45], [9.64, 0.61, 9.43], [2.65, 1.88, 0.62], [0.94, 4.14, 8.33], [5.14, 10.56, 8.78], [0.84, 7.97, 7.24], [0.84, 2.07, 7.04], [8.15, 11.12, 3.28], [7.27, 4.52, 3.15], [1.93, 6.29, 8.98]], "O": [[2.75, 6.93, 9.85], [7.57, 9.89, 3.2], [10.98, 4.85, 2.94], [0.0, 8.71, 1.28], [3.99, 1.86, 6.47], [1.43, 6.1, 1.77], [8.44, 3.51, 7.17], [10.17, 4.63, 5.51], [1.71, 10.28, 2.58], [2.95, 0.69, 4.36], [4.77, 8.49, 5.97], [3.57, 5.58, 0.89], [2.01, 6.04, 5.22], [6.28, 6.72, 5.57], [10.45, 10.89, 8.8], [8.28, 0.51, 9.41], [2.88, 4.72, 3.01], [7.26, 5.34, 8.59], [8.79, 9.42, 0.02], [1.49, 2.97, 7.86], [5.79, 2.67, 4.75], [10.26, 1.66, 10.07], [0.45, 9.13, 7.85], [3.91, 4.34, 5.44], [9.41, 0.22, 2.83], [5.51, 7.17, 7.78], [4.7, 10.63, 0.86], [7.21, 7.74, 9.66], [1.38, 6.93, 7.91], [3.42, 10.39, 6.42], [0.42, 6.99, 3.75], [10.82, 4.49, 8.03], [10.57, 2.19, 1.44], [7.19, 3.25, 2.64], [0.64, 7.89, 5.89], [0.27, 11.14, 0.49], [5.46, 10.08, 7.55], [0.51, 1.19, 3.64], [9.64, 2.74, 3.81], [4.39, 8.06, 0.34], [4.22, 6.68, 4.0], [5.68, 0.56, 9.16], [4.27, 9.85, 9.55], [1.73, 4.94, 9.11], [5.26, 1.46, 2.44], [3.94, 1.88, 0.14], [10.71, 2.28, 6.67], [5.78, 3.68, 7.15], [8.45, 5.08, 3.55], [9.46, 8.69, 8.68], [6.58, 7.81, 3.15], [5.23, 6.02, 10.1], [2.46, 1.52, 1.93], [2.31, 9.6, 0.13], [7.41, 0.91, 3.86], [7.03, 2.83, 9.3], [1.57, 2.17, 11.0], [1.5, 0.98, 6.57], [8.8, 8.04, 2.32], [9.52, 7.19, 10.99], [6.13, 5.23, 3.31], [6.58, 1.29, 0.23]], "Si": [[9.82, 4.34, 3.95], [2.97, 0.7, 5.98], [6.39, 2.07, 3.4], [8.69, 8.25, 10.02], [6.94, 1.32, 9.82], [1.09, 9.9, 1.13], [4.85, 3.13, 5.96], [5.12, 1.03, 0.9], [6.31, 6.56, 9.03], [7.12, 3.83, 8.04], [3.28, 5.42, 4.42], [3.95, 6.62, 10.89], [5.84, 6.67, 3.99], [1.93, 0.61, 3.14], [0.1, 1.53, 0.14], [10.31, 1.59, 2.92], [10.0, 3.73, 6.85], [3.92, 9.55, 11.11], [9.64, 8.37, 0.98]]}}, "density": {"method": "The volume that VASP's r²SCAN+rVV10 gave after the learned potential's quench.", "known_error": "It was 4% from the measured density (root mean square) in 45 oxide glasses and dense films.", "g_per_cm3": 2.02}, "thermal_conductivity": {"method": "Calculated by the harmonic theory of Allen and Feldman, in r²SCAN+rVV10 without spin, by our plane-wave PAW DFT code. That relaxed the cell's atoms again at its volume, to 0.003 eV/Å, and found its force constants by perturbation theory, at 500 eV and Γ. They were interpolated to 4×4×4 wavevectors, with the long-ranged forces of the Born charges. A mode's diffusivity sums its couplings to the others by the heat flux, and we gave that sum's delta function a Gaussian's standard deviation of 1.8 meV, which is four spacings of the lower half of the modes. The modes have Bose–Einstein statistics, and the structure is frozen at every temperature. Anharmonicity, the long free paths of sound waves, any electrons' heat and a film's interfaces are left out.", "known_error": "It usually reads low, and it failed its check on films. For about 55 bulk oxide glasses at room temperature, it gave a median 0.8 of the measured value, and 0.65 to 1.1 for eight in ten. About a quarter of those were measured as diffusivities, which we multiplied by our own heat capacities. For 19 oxide and nitride films the median was 0.8 too, but that range was 0.5 to 1.6, and it predicted the changes between one laboratory's films no better than assuming none. In–Zn and In–Ga–Zn oxides read 0.45 to 0.75, and no oxide of Hf or Zr could be checked. Other temperatures are nearly unchecked, and the cold values can be much lower still, as Si₃N₄'s was at 100 K.", "at_300_k_w_per_m_k": 0.748, "along_x_y_and_z_at_300_k_w_per_m_k": [0.82, 0.731, 0.692], "by_temperature_w_per_m_k": {"100 K": 0.374, "150 K": 0.509, "200 K": 0.61, "250 K": 0.687, "300 K": 0.748, "400 K": 0.837, "500 K": 0.899, "600 K": 0.943}}, "dielectric_response": {"method": "Perturbation theory in r²SCAN+rVV10 by our DFT code, on a shifted 2×2×2 mesh, with the ions' part from the harmonic modes at Γ. One soft mode can dominate that part in a cell.", "known_error": "These weren't themselves checked against measurements. In 356 oxide cells both constants were a median 2% above those of a method in VASP, whose static constant erred by about 25% against measured oxides. That one was 1.6 to 1.8 times too high for five of nine films with much La or Zr, and only 0.4 to 0.6 of the four highest measured constants, those of Nb₂O₅, SrTa₂O₆, LaLuO₃ and a bismuth borate.", "electronic_dielectric_constant": 2.1, "static_dielectric_constant": 3.46, "mean_born_charges_e": {"B": 2.23, "O": -1.56, "Si": 3.2}}, "run_times": ["r²SCAN+rVV10 relaxation, perturbation theory with a field and Allen–Feldman sums in our DFT code (97 atoms): 409 s on 16 vCPUs (AMD EPYC)."]}